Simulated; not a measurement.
{"material": "amorphous SiO₂/largely crystalline HfO₂ with an oxide layer of 75% Tm and 25% Po", "family": "dipole layers between amorphous silica and largely crystalline hafnia", "design": {"dopant": "Po", "codopant": "Tm", "share": 75}, "added_cations_1e14_per_cm2": {"Po": 1.81, "Tm": 5.44}, "method": "Learned potentials made this structure. NEP89 quenched the two films, and PET-MAD relaxed them, and then, with every mass set to 25 u, melted the middle of the stack at 5000 K, held it at 3200 K for 4.5 ps, cooled it to 1400 K in 9 ps and then to 100 K, and relaxed it. r²SCAN in our DFT code at 500 eV (PAW, Γ point, dipole correction) then relaxed it for up to 12 steps, towards 0.12 eV/Å. Atoms tagged 0 stayed where the potentials put them, and those tagged 2 moved as one body. The undoped stacks' and crystalline oxides' values were calculated beforehand in our DFT code, with the same PAW files. A threshold shift is the vacuum step of a blank, which is the same stack with a layer of HfO₂, less this stack's. The learned potential is poor for open 4f shells, so it melted Lu in place of Tm, and only the DFT relaxation tells the two apart. There Tm is trivalent, with its 4f electrons held in the core, so their levels are left out of the gap.", "check_against_measurements": "This method missed its check: for six elements, differences between mean shifts were 0.32 V off, where 0.25 was allowed and predicting no change gives 0.44. That supports a large change's direction, and not its size. The other quantities are unchecked. No measured shift was compared for Po. No measured shift was compared for Tm.", "limits": "There is no silicon channel, gate metal or fixed charge, and the layer was put at the interface by hand. The potentials have no explicit long-range electrostatics. PET-MAD's energies favour large dipoles more than r²SCAN's do, so it probably exaggerates differences between layers. The slab's free faces can set its gap. The melt's height is fixed by an assumed volume for each oxide, which the added thickness mostly repeats.", "note": "This is one small glass. Its step scatters from glass to glass by 0.6 to 1.2 V, depending on the layer, so only the mean of many is a prediction. A state's shares are as our DFT code divides it among the atoms, and another division would give other shares.", "caution": "Some of these results are doubtful; see the notes after them.", "zero_of_the_shifts": "The blank only adds HfO₂ to HfO₂, which should shift nothing, yet its vacuum step lies 0.26 ± 0.05 V from that of the stack with no layer, for an unknown cause. So the zero of these shifts is unsure by about that much, and those from the blank were mostly more negative than the measured ones.", "threshold_shift_of_all_cells_V": {"mean": -0.529, "standard_error": 0.073, "cells": 125, "mean_from_the_stack_with_no_layer": -0.262}, "r2SCAN": {"vacuum_step_hafnia_less_silica_eV": 1.173, "slab_gap_eV": 2.075, "highest_filled_state_shares": {"Si": 0.0, "O": 0.95, "Hf": 0.05, "Tm": 0.0, "Po": 0.0}, "lowest_empty_state_shares": {"Si": 0.03, "O": 0.49, "Hf": 0.01, "Tm": 0.01, "Po": 0.46}, "threshold_shift_V": -2.421, "largest_force_left_eV_per_angstrom": 0.101, "dopants": {"Po": {"effective_coordination_number": 3.2, "oxygen_bond_angstrom": 2.04, "share_of_its_oxygens_on_Si": 0.43, "share_of_its_oxygens_on_Hf": 0.57}, "Tm": {"effective_coordination_number": 5.06, "oxygen_bond_angstrom": 2.198, "share_of_its_oxygens_on_Si": 0.6, "share_of_its_oxygens_on_Hf": 0.53}}, "Si_O_Si_bridges": 37, "oxygens_on_one_Si": 22, "O_O_bonds": 0}, "structure_from_the_learned_potentials": {"cell_angstrom": [10.5, 10.5, 29.0], "elements": "Si O O O O O O Si O Si O O Si O Si Si O O O O O O O Si O Si Si Si O Si O O Si O Si O O O Si Si O O O O O O Si Si O O O O O O Si Si O O O O O Si Si O O O O Si O Si O Si Hf O O Hf O O Hf Hf Hf O O Hf O O Hf O O O O O O Hf Hf O O Hf O O O O O O O O Hf O O Hf O O Hf Hf O O Hf O O O O O O Hf O Hf O O O Hf O O O Hf Hf Hf Hf O O O O O Hf Hf Tm Po O O Tm Tm O O O O O O O Po O Tm O Tm O O Tm", "tags": "111010101010111010011001010101100011111010010110000111001101001101000001211112221112221121212212111211121112221221221211222121111212212121212222111111111111111111111", "positions_angstrom": [[8.46, 5.618, 12.063], [3.011, 5.441, 12.089], [9.612, 9.987, 13.556], [4.388, 4.452, 5.977], [3.748, 3.364, 13.77], [7.135, 4.186, 5.91], [0.841, 0.79, 11.631], [8.097, 5.47, 6.286], [5.166, 3.193, 11.291], [2.338, 1.19, 5.721], [6.196, 1.445, 9.725], [5.652, 2.505, 7.354], [5.7, 6.31, 8.932], [7.113, 6.72, 9.573], [8.369, 7.479, 18.87], [0.326, 8.301, 8.346], [6.027, 9.25, 12.267], [5.387, 7.601, 7.955], [7.51, 8.94, 6.888], [1.268, 7.542, 13.702], [3.648, 8.277, 16.269], [2.685, 3.723, 7.689], [7.8, 0.941, 7.479], [0.69, 2.401, 11.112], [9.202, 10.196, 5.333], [4.718, 1.907, 10.525], [0.176, 9.542, 5.664], [7.135, 1.864, 16.107], [9.549, 5.746, 5.585], [9.983, 10.271, 12.015], [9.43, 7.792, 9.081], [5.148, 8.707, 5.693], [6.307, 1.23, 8.126], [0.181, 9.492, 7.278], [4.026, 6.63, 11.588], [7.674, 7.04, 12.362], [1.571, 8.738, 9.236], [4.596, 6.266, 10.114], [8.627, 6.352, 9.159], [5.132, 10.328, 5.949], [9.87, 5.773, 12.924], [1.743, 5.409, 5.749], [5.978, 4.854, 8.191], [5.782, 2.409, 15.407], [0.517, 6.892, 7.556], [3.526, 1.809, 9.397], [6.4, 7.829, 13.013], [0.481, 6.482, 5.982], [0.49, 7.967, 5.196], [2.345, 2.781, 5.264], [3.814, 0.568, 5.404], [3.048, 7.943, 11.515], [7.322, 0.285, 15.61], [1.844, 3.181, 11.928], [2.765, 4.144, 6.119], [6.256, 7.944, 6.624], [9.169, 5.665, 10.538], [4.321, 0.562, 11.452], [8.501, 5.274, 7.861], [9.629, 9.781, 16.549], [6.557, 0.323, 5.286], [7.849, 10.387, 6.217], [5.398, 0.19, 12.777], [1.544, 4.761, 14.132], [1.267, 0.123, 5.092], [1.069, 2.414, 9.505], [5.297, 0.058, 7.575], [2.272, 2.344, 8.435], [1.971, 1.234, 7.305], [5.749, 4.013, 6.8], [7.004, 6.656, 6.006], [2.528, 4.143, 13.047], [10.035, 2.133, 23.473], [8.918, 8.943, 19.208], [7.338, 3.841, 20.296], [0.603, 5.507, 19.758], [6.588, 9.58, 17.769], [3.637, 3.882, 23.9], [2.195, 7.38, 22.378], [4.786, 5.63, 23.466], [2.787, 7.392, 18.35], [8.767, 0.299, 11.169], [3.794, 0.517, 16.724], [10.033, 5.632, 23.481], [6.035, 5.631, 21.881], [6.077, 0.38, 23.847], [8.475, 10.474, 18.097], [2.0, 3.911, 20.301], [8.885, 7.383, 23.908], [6.922, 4.927, 17.853], [8.889, 0.389, 23.908], [4.301, 6.037, 18.771], [8.886, 3.881, 23.903], [4.784, 9.128, 23.471], [3.446, 2.2, 15.588], [0.785, 9.126, 21.896], [1.765, 9.371, 17.884], [7.909, 5.588, 16.276], [6.65, 8.325, 14.548], [0.828, 3.884, 23.846], [7.912, 7.329, 17.328], [1.507, 2.089, 15.618], [9.433, 6.377, 19.303], [3.313, 9.129, 22.084], [6.747, 5.194, 14.796], [8.464, 2.701, 15.804], [8.603, 9.138, 15.041], [8.564, 2.133, 22.084], [0.829, 0.382, 23.846], [7.45, 7.382, 22.374], [9.138, 7.206, 15.049], [3.637, 7.38, 23.898], [10.036, 9.132, 23.483], [6.347, 2.143, 19.692], [8.563, 9.134, 22.097], [3.309, 5.631, 22.083], [6.096, 5.332, 19.553], [0.792, 2.131, 21.89], [4.838, 0.794, 19.598], [2.272, 2.203, 18.378], [0.783, 5.635, 21.894], [3.316, 2.129, 22.089], [6.078, 3.887, 23.846], [0.771, 2.163, 19.768], [3.638, 0.378, 23.902], [3.133, 0.261, 18.732], [6.485, 1.406, 12.795], [7.043, 7.262, 19.921], [1.914, 0.485, 20.276], [7.451, 0.383, 22.38], [1.89, 7.171, 20.106], [8.562, 5.634, 22.093], [6.077, 7.377, 23.842], [0.35, 6.14, 15.034], [7.448, 3.884, 22.374], [3.246, 4.109, 18.518], [4.784, 2.13, 23.478], [5.145, 6.805, 12.734], [6.038, 2.137, 21.896], [7.072, 1.752, 17.775], [0.827, 7.383, 23.856], [6.038, 9.126, 21.889], [2.199, 3.88, 22.373], [2.2, 0.379, 22.375], [2.367, 9.813, 10.776], [0.876, 6.94, 11.869], [0.365, 8.957, 11.506], [9.972, 1.3, 18.461], [5.931, 3.676, 13.63], [5.896, 9.327, 19.726], [4.529, 0.087, 14.117], [9.73, 2.899, 11.342], [10.394, 3.776, 18.878], [7.586, 4.279, 12.224], [9.848, 4.895, 16.212], [1.256, 7.326, 16.4], [1.827, 5.519, 18.119], [1.86, 9.205, 15.884], [3.717, 3.753, 16.673], [5.369, 9.611, 16.0], [3.974, 8.871, 19.066], [7.779, 2.172, 11.288], [4.898, 3.617, 19.54], [7.426, 0.469, 20.172], [10.353, 2.846, 16.79]]}, "structure_after_r2SCAN": {"cell_angstrom": [10.5, 10.5, 29.0], "elements": "Si O O O O O O Si O Si O O Si O Si Si O O O O O O O Si O Si Si Si O Si O O Si O Si O O O Si Si O O O O O O Si Si O O O O O O Si Si O O O O O Si Si O O O O Si O Si O Si Hf O O Hf O O Hf Hf Hf O O Hf O O Hf O O O O O O Hf Hf O O Hf O O O O O O O O Hf O O Hf O O Hf Hf O O Hf O O O O O O Hf O Hf O O O Hf O O O Hf Hf Hf Hf O O O O O Hf Hf Tm Po O O Tm Tm O O O O O O O Po O Tm O Tm O O Tm", "tags": "111010101010111010011001010101100011111010010110000111001101001101000001211112221112221121212212111211121112221221221211222121111212212121212222111111111111111111111", "positions_angstrom": [[8.471, 5.475, 12.015], [3.036, 5.25, 12.035], [9.634, 9.799, 13.498], [4.388, 4.452, 5.977], [3.786, 3.166, 13.725], [7.135, 4.186, 5.91], [0.865, 0.614, 11.58], [8.097, 5.47, 6.286], [5.133, 3.125, 11.31], [2.338, 1.19, 5.721], [6.204, 1.415, 9.717], [5.652, 2.505, 7.354], [5.707, 6.305, 8.926], [7.116, 6.737, 9.55], [8.436, 7.103, 18.801], [0.326, 8.301, 8.346], [6.001, 9.077, 12.23], [5.387, 7.601, 7.955], [7.51, 8.94, 6.888], [1.336, 7.323, 13.69], [3.629, 7.966, 16.052], [2.685, 3.723, 7.689], [7.8, 0.941, 7.479], [0.736, 2.237, 11.101], [9.202, 10.196, 5.333], [4.708, 1.85, 10.523], [0.176, 9.542, 5.664], [7.175, 1.541, 16.019], [9.549, 5.746, 5.585], [10.011, 10.077, 11.968], [9.437, 7.785, 9.081], [5.148, 8.707, 5.693], [6.307, 1.23, 8.126], [0.181, 9.492, 7.278], [4.032, 6.454, 11.565], [7.687, 6.9, 12.287], [1.606, 8.712, 9.194], [4.591, 6.172, 10.069], [8.629, 6.348, 9.16], [5.132, 10.328, 5.949], [9.88, 5.603, 12.857], [1.743, 5.409, 5.749], [5.978, 4.854, 8.191], [5.862, 2.188, 15.32], [0.517, 6.892, 7.556], [3.549, 1.822, 9.363], [6.404, 7.647, 12.962], [0.481, 6.482, 5.982], [0.49, 7.967, 5.196], [2.345, 2.781, 5.264], [3.814, 0.568, 5.404], [3.053, 7.754, 11.488], [7.252, -0.01, 15.426], [1.959, 2.948, 11.856], [2.765, 4.144, 6.119], [6.256, 7.944, 6.624], [9.167, 5.581, 10.481], [4.35, 0.447, 11.378], [8.501, 5.274, 7.861], [9.618, 9.522, 16.469], [6.557, 0.323, 5.286], [7.849, 10.387, 6.217], [5.403, 0.037, 12.724], [1.53, 4.543, 14.007], [1.267, 0.123, 5.092], [1.052, 2.353, 9.479], [5.297, 0.058, 7.575], [2.272, 2.344, 8.435], [1.971, 1.234, 7.305], [5.749, 4.013, 6.8], [7.004, 6.656, 6.006], [2.578, 3.932, 12.994], [10.078, 1.724, 23.372], [9.007, 8.554, 19.141], [7.354, 3.445, 20.188], [0.654, 5.115, 19.668], [6.679, 9.21, 17.669], [3.68, 3.473, 23.798], [2.238, 6.972, 22.277], [4.829, 5.221, 23.364], [2.808, 7.011, 18.237], [8.828, 0.141, 11.087], [3.87, 0.206, 16.652], [10.076, 5.223, 23.38], [6.078, 5.222, 21.78], [6.12, -0.029, 23.746], [8.526, 10.132, 18.124], [2.049, 3.516, 20.186], [8.929, 6.975, 23.807], [6.94, 4.554, 17.763], [8.932, -0.02, 23.806], [4.329, 5.652, 18.659], [8.93, 3.472, 23.802], [4.827, 8.719, 23.37], [3.514, 1.822, 15.444], [0.828, 8.717, 21.795], [1.783, 9.066, 17.801], [7.945, 5.248, 16.249], [6.647, 8.073, 14.496], [0.871, 3.475, 23.745], [7.996, 6.973, 17.252], [1.581, 1.666, 15.445], [9.483, 5.983, 19.212], [3.356, 8.72, 21.983], [6.823, 5.004, 14.704], [8.545, 2.32, 15.733], [8.61, 8.907, 14.973], [8.607, 1.725, 21.983], [0.872, -0.026, 23.745], [7.493, 6.974, 22.273], [9.2, 6.986, 14.957], [3.68, 6.972, 23.797], [10.079, 8.723, 23.382], [6.354, 1.757, 19.616], [8.606, 8.726, 21.996], [3.352, 5.222, 21.981], [6.113, 4.942, 19.478], [0.835, 1.722, 21.789], [4.871, 0.382, 19.543], [2.272, 1.826, 18.248], [0.826, 5.226, 21.793], [3.359, 1.721, 21.988], [6.121, 3.478, 23.745], [0.818, 1.784, 19.688], [3.681, -0.03, 23.801], [3.177, -0.083, 18.637], [6.503, 1.231, 12.702], [7.088, 6.871, 19.805], [1.957, 0.111, 20.169], [7.494, -0.025, 22.278], [1.941, 6.785, 19.983], [8.605, 5.225, 21.992], [6.12, 6.968, 23.741], [0.345, 5.876, 15.019], [7.491, 3.475, 22.273], [3.271, 3.731, 18.394], [4.827, 1.722, 23.377], [5.167, 6.61, 12.681], [6.081, 1.728, 21.794], [7.081, 1.383, 17.675], [0.87, 6.974, 23.755], [6.081, 8.718, 21.788], [2.242, 3.471, 22.272], [2.244, -0.029, 22.274], [2.406, 9.645, 10.818], [0.909, 6.74, 11.899], [0.401, 8.752, 11.497], [10.019, 0.959, 18.368], [5.956, 3.492, 13.596], [5.919, 8.918, 19.631], [4.488, -0.044, 14.034], [9.799, 2.768, 11.387], [10.446, 3.407, 18.775], [7.608, 4.128, 12.133], [9.883, 4.558, 16.111], [1.254, 7.024, 16.376], [1.85, 5.135, 17.99], [1.855, 8.896, 15.833], [3.713, 3.373, 16.548], [5.38, 9.281, 15.982], [4.039, 8.499, 18.84], [7.85, 2.026, 11.266], [4.924, 3.222, 19.408], [7.476, 0.075, 20.049], [10.451, 2.476, 16.705]]}, "notes_on_the_results": {"known_limit": "Where our DFT code holds a lanthanide's 4f shell in the core, it uses pslibrary's PAW files with an added f projector. That projector was set by agreement with VASP, so a repeat in VASP isn't wholly independent. "}, "run_times": ["melt and quench of 2 cells with the learned potential PET-MAD, 64 runs (165 atoms): 2,279 to 7,648 s each on 4 vCPUs (AMD EPYC, Intel Xeon).", "r²SCAN relaxation in our DFT code, 127 runs (165 atoms): 363 to 1,879 s each on 16 vCPUs (AMD EPYC, Intel Xeon).", "HSE06 single point in our DFT code, 4 runs (165 atoms): 775 to 1,304 s each on 16 vCPUs (AMD EPYC, Intel Xeon)."]}